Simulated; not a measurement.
{"formula": "GeAsP", "space_group": "C2", "property": "second-order optical susceptibility", "method": {"name": "r²SCAN perturbation theory to third order, for the electrons at low frequency with the ions held, on the structure from r²SCAN+rVV10", "program": "The DFT code, with our own scripts for the figures over directions", "known_error": "In our tests on 17 crystals with gaps over 1.5 eV in r²SCAN, a main entry was typically 15% from the one measured with infrared light and at worst 3 times it, in NaNO₂, and small entries were far rougher."}, "notes": ["The response has local fields but no excitons, and keeps r²SCAN's own gap, which is about 1.8 eV on its k-mesh, though a mesh can miss the band edges.", "d is half of χ⁽²⁾, in Voigt's notation with x along a, y along b and z normal to both. Symmetry, and Kleinman's at low frequency, gives the entries that aren't listed, and all change sign in the inverted crystal.", "A powder's d is Kurtz and Perry's root mean square over orientations, which ignores phase matching. The largest d is a size, without its sign.", "The remaining notes are on the crystal's structure and ground state.", "The gap in r²SCAN+rVV10 is typically 20 to 30% too narrow, by our tests."], "structure": {"cell": {"a": 12.807, "b": 5.036, "c": 5.041, "beta": 110.36}, "sites": [["Ge", "4c", 0.2499, 0, 0.246], ["As", "4c", 0.1217, 0.6594, 0.2969], ["P", "4c", 0.1329, 0.3314, 0.9783]], "relaxed_in": "r²SCAN+rVV10", "starting_structure": "a calculated one from the Alexandria database"}, "values": {"powder_d_pm_per_V": 26.4, "largest_d_with_pump_and_harmonic_polarised_alike_pm_per_V": 41.0, "light_polarised_for_that_d": "at θ = 39° from z and φ = 65° from x", "d_pm_per_V": {"d23": 28.9, "d16": -19.4, "d14": 19.1, "d22": -0.7}, "refractive_indices_for_light_polarised": {"at θ = 88° from z and φ = 0° from x": 2.834, "along b": 3.012, "at θ = 2° from z and φ = 180° from x": 3.059}, "miller_ratio_pm_per_V": 0.055}, "ground_state": {"method": "r²SCAN+rVV10", "program": "dft", "energy_above_hull_meV_per_atom": 60, "magnetic_order": "none"}, "notes_on_the_results": {"notes": ["Miller's ratio is the powder's d over the cube of the mean linear susceptibility. The run bounds its own numerical error at 0.11 pm/V in an entry of d."]}, "run_times": {"this_property": ["r²SCAN DFPT Raman tensors and χ⁽²⁾ with their ground state (6 atoms, 5×5×5 k-mesh, 7×7×7 k-mesh for the density and further k-points of its own for the field's response): 2.7 min on 16 vCPUs (Intel Xeon)."]}}